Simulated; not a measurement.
{"formula": "CaLaMnNbO6", "space_group": "Pc", "property": "band gap and magnetic moments under pressure", "method": {"name": "r²SCAN+U (U = 1.7 eV on Mn), from cells of slightly less and more volume with the shape and atoms relaxed, at 0 K", "program": "dft", "known_error": "In our tests of r²SCAN on nine mostly stiff crystals without moments, the gap's dE/d ln V was on average 1.0 eV from the measured one and its dE/dP 7 meV per GPa, though a soft crystal's error per GPa can be many times that, and those tests say nothing of a magnet's slopes."}, "notes": ["The remaining notes are on the crystal's structure and ground state.", "In our tests on oxides of divalent Mn or Ni, the gap in r²SCAN with a U was mostly too narrow, by up to 1.8 eV.", "r²SCAN+U can choose the wrong magnetic order, or give one to a crystal that really has none."], "caution": "Some of these results are doubtful; see the notes after them.", "structure": {"cell": {"a": 5.579, "b": 5.761, "c": 9.724, "beta": 124.86}, "sites": [["Ca", "2a", 0, 0.1952, 0], ["La", "2a", 0.4706, 0.2987, 0.4962], ["Mn", "2a", 0.2329, 0.2492, 0.7487], ["Nb", "2a", 0.7317, 0.2468, 0.2466], ["O", "2a", 0.0685, 0.0539, 0.2978], ["O", "2a", 0.3947, 0.4363, 0.1996], ["O", "2a", 0.4872, 0.0363, 0.693], ["O", "2a", 0.5999, 0.2833, 0.0102], ["O", "2a", 0.8762, 0.21, 0.4873], ["O", "2a", 0.9758, 0.4663, 0.8058]], "relaxed_in": "r²SCAN+U (U = 1.7 eV on Mn)", "starting_structure": "a calculated one from the Materials Project"}, "values": {"gap_slope_with_pressure_meV_per_GPa": null, "gap_slope_with_log_volume_eV": null, "least_direct_gap_slope_with_log_volume_eV": 6.84, "log_moment_slope_with_log_volume": 0.1, "hydrostatic_bulk_modulus_GPa": 150}, "ground_state": {"method": "r²SCAN+U", "program": "dft", "energy_above_hull_meV_per_atom": 0, "band_gap_eV": 2.43, "magnetic_order": "antiferromagnetic"}, "notes_on_the_results": {"notes": ["With 2% less and more volume (steps of 0.02 in ln V), and the shape and atoms relaxed, in the same magnetic order, the pressure changes by +3.14 and −2.86 GPa, which is a bulk modulus of 150 GPa. Each 1% of volume changes a by 0.29%, b by 0.33% and c by 0.36%, and the angles too.", "The r²SCAN+U gap changes by −136 meV when squeezed and by +123 meV when stretched. Those make no single slope, as the top of the valence bands moves to another k-point when squeezed. The squeezed side alone gives a dE/d ln V of 6.82 eV and the stretched side 6.14, and neither counts as a result.", "The least direct gap changes by −138 meV when squeezed and by +136 meV when stretched, so its dE/d ln V is 6.84 eV and its dE/dP is −45.6 meV per GPa.", "The integral of the spin density's size, which is 0.49 μB per atom, changes by −0.21% when squeezed and by +0.19% when stretched, so d ln m/d ln V is 0.10."]}, "run_times": {"this_property": ["r²SCAN+U relaxation in a fixed cell, 9 runs (40 atoms, 80 k-points, spin-polarised): from 3.3 min (2 steps) to 7.8 min (6 steps) on 16 vCPUs, summing to 54 min.", "r²SCAN+U single point with band energies, 3 runs (40 atoms, 80 k-points, spin-polarised): from 2.0 min (bands at 49 k-points) to 3.0 min (bands at 50 k-points) on 16 vCPUs (AMD EPYC), summing to 7.8 min.", "Together these used 17 vCPU-hours."]}}